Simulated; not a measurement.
{"title": "A matched pair for the selective deposition of Ru: Ru(tmm)(CO)₃, with tBuCOOH as the inhibitor, on Ru(0001) and on SiOCH", "precursor": "Ru(tmm)(CO)₃ [tricarbonyl(trimethylenemethane)ruthenium]", "inhibitor": "tBuCOOH [pivalic acid]", "co-reactant": "H₂ [hydrogen]", "series": ["Selective deposition: Ru(tmm)(CO)₃ [tricarbonyl(trimethylenemethane)ruthenium], after each inhibitor, on two surfaces. The first is bare Ru(0001), and the second is methylated amorphous SiO₂ (a model of SiOCH), with 2.8 Si–CH₃ and 1.4 OH per nm²"], "method": "Plane-wave PAW DFT, on periodic slabs. Learned potentials quenched any glass and proposed the poses and paths, and r²SCAN+rVV10 refined the lowest, so it gives the structures, bond lengths and charges. The other functionals' energies are single points on those structures, with hybrids only where the slab has a gap. A lower pose or path may exist, and only a few sorts of first reaction were searched. On a layer those were up to three sorts at what is left of the surface, and one attack on the inhibitor.", "known_errors": "Such calculations failed our test of whether they predict a measured selectivity. A kinetic rule, which we fixed beforehand, turned their energies into a call of growth on one surface, on the other, or with no selectivity. It was right for 22 of 50 published cases (44%), where always saying “no selectivity” is right for 25. Of the 25 selective cases it got 6 and had 3 backwards, and it called 9 of the other 25 selective. Where all the functionals agreed it was right for 19 of 38. On 24 further cases it got 11, as does that same guess. This tests the slabs, the energies and that rule together, and says nothing of any one energy's accuracy. The simpler comparisons of rates that are given here weren't tested themselves, and neither they nor the methods' agreement should be read as a forecast of whether or where a film grows. Each surface is one small, ideal patch, which is taken to stay as it is. A rate is that of the most reactive site that was found, however scarce, so a face with few such sites can seem as reactive as one with many. Steps, grain boundaries, dirt, later reactions, the precursor's decomposition in the gas and the growth of nuclei are left out, so a ratio of first steps' rates isn't a film's selectivity. This method's transition states missed our check against measurements: r²SCAN+rVV10 put 18 of 19, mostly of small molecules on silicon and metals, lower against the gas than experiments do, and was off by 0.38 eV on average (76% of their mean size, or 3.7 decades in a rate at 250 °C), and rev-vdW-DF2 by 0.30 eV (59%). A second check judged r²SCAN+rVV10's mean errors by pass marks that we fixed beforehand. Its measurements are mostly of small molecules, and its desorptions mostly of weakly bound ones, near 200 K. The 55 free-energy barriers to desorption from metals were 22% off, mostly too high, which passes, but is no better than guessing one value for all (rev-vdW-DF2 was 30% off, mostly too low, and misses). Without Au and Ag r²SCAN+rVV10's error is 32%, which would miss. The 31 on bare oxides and graphite were 18% off, which passes (rev-vdW-DF2 was 29% off, and misses). The 20 prefactors of desorption were 1.5 decades off, mostly too high, which only just passes, but is no better than guessing one value for all. The 16 free-energy barriers to a first reaction on metals were 26% off, mostly too low, which misses (rev-vdW-DF2 was 26% off, mostly too low, and misses). The 14 free-energy barriers to a layer's decomposition on metals were 51% off, mostly too high, which misses, and is no better than guessing one value for all (rev-vdW-DF2 was 50% off, and misses). The worst was four times too high, in a perfect layer that left its fragments no free site, and 3 more layers gave no value. The 10 chances that a precursor reacts at a collision were 4.2 decades off, too high in 8, which misses, and is no better than guessing one value for all (rev-vdW-DF2 was 4.0 decades off, too high in 8, and misses). About half of those references are our estimates from the dose that saturates a face, whereas the calculation is for its best site. The 12 chances that H₂ or CH₄ reacts at a collision with a metal were 1.6 decades off, too high in 12, which passes (rev-vdW-DF2 was 1.0 decades off, too high in 10, and passes). The 43 full layers' densities were 27% off, which misses. On metals the outcome was right for 42 of 43 molecules that react on heating, and 18 of 27 that leave whole, which misses. Another 5 of its slowest cases hadn't ended. No rate was checked for a precursor of Mo, Ru or Hf, on a native oxide, or for any precursor on a layer. The SiOCH slab may not be in its lowest form. ", "definitions": "Energies are electronic ones, in eV, with no zero-point term. A binding energy, a top and a reaction energy count from the surface and the molecule apart, and are negative where they lie lower. A reaction's top is its highest saddle, or what stands in for one, and its products may lie higher still. Its barrier is that top above the whole molecule's bound state, as it's given. No barrier was searched between that state and the gas or a path's start, so the desorption barrier is taken as the binding's size. A reaction's values are those of the site where its path was followed, and its product may lie lower at another. A table of the fastest reaction's rates takes each method's own fastest at each temperature. But on a layer each reaction's way in from the gas was followed too, and gives the top where it's the harder step. A layer's loss counts from the intact layer, with any co-reactant apart. It's that of one of the better-held molecules, so a weaker one may go sooner, and the last ones later. A method that has no value for it is given r²SCAN+rVV10's in the fates. Those and the uptakes are a freshly dosed layer's, before any co-reactant. A star marks what is bound to the surface, and ·H a molecule or ligand that has taken up a hydrogen.", "rates": {"about": "Rates are by transition-state theory, from each named method's energies on r²SCAN+rVV10's structures, with a value for each temperature. The spread is the range of the methods' logarithms. rev-vdW-DF2 and optB88-vdW are close kin, so their agreement shows little. Gases are ideal, with their translation, rigid rotation, symmetry number and spin. Calculated vibrations are r²SCAN+rVV10's harmonic ones, of the whole molecule and of the surface's light atoms that it engages. A small imaginary one counts as real, and any under 50 cm⁻¹ is raised to that. Estimated vibrations come from a rule of ours, which turns a gas's rigid motions into soft vibrations and is fitted to calculated ones, so their prefactors are only typical ones. On 919 calculated states, most of them outside that fit, it misses the free energy's thermal part by 12% on average (about 13-fold in a rate at 280 °C), and by far more with bulky ligands, so it's shifted to match a like calculated state where there is one. For a bulky precursor that is bonded or reacting on an insulator's layer, that shift instead comes from fits of ours to how tightly its structure is held, made on about 4,000 calculated states. With each face left out in turn, they miss those states' thermal part by 5% on average (about threefold in a rate at 250 °C). They're less sure in the most crowded states, and at a top that is no saddle. On a conductor's layer the same fits are used, and are less sure, since they were made on insulators. They're corrected there by half of their mean miss on the clean face, for that precursor or else for others. Every site is taken to cover 0.2 nm², to match the calculated one, to ignore its neighbours and to trap each molecule that strikes it while it's empty. Desorption follows from that by detailed balance. “At once” marks a constant over kT/h, about 10¹³ s⁻¹, where this theory fails and no spread is given. A reaction's rate is how fast an unreacted site is converted for good, if that were its only reaction. A product can fall back until its by-product leaves, or until a further step uses it up, which is assumed to take a second. Only the time that a site spends unreacted is counted, unless a reaction's note says otherwise, so a rate can exceed that step's. A layer's group that leaves as a molecule counts as lost only once it's in the gas. An H atom that splits off an arriving molecule on a metal is assumed not to return. The rate includes the wait for a molecule, so it can't exceed the collisions, and methods that all reach that limit may still differ on the barrier. Tunnelling, other conformers and a weakly bound molecule's free gliding are left out, so the spread isn't the whole error. These are single steps on an ideal face, and not rates of growth.", "celsius": [150, 250, 350], "pressures_Pa": {"precursor": 10, "inhibitor": 100, "co-reactant": 100}}, "surfaces": {"Ru(0001)": {"is": "bare Ru(0001)", "work_function_eV": {"r²SCAN+rVV10": 5.15}}, "SiOCH": {"is": "methylated amorphous SiO₂ (a model of SiOCH), with 2.8 Si–CH₃ and 1.4 OH per nm²", "note": "This is one patch of 1.5 nm² of one glass, whose sites differ from each other and from other patches'. It has strained small rings, and hollows about 5 Å deep. Its methyls are all on top, where a real low-k film also has them inside, and often pores.", "slab's_band_edges_from_the_vacuum_eV": {"r²SCAN+rVV10": {"highest_filled": -7.73, "lowest_empty": -1.43}, "HSE06-D3(BJ)": {"highest_filled": -8.57, "lowest_empty": -1.24}}}}, "precursor_on_the_clean_surfaces": {"Ru(0001)": {"doubts": ["Some of these results are doubtful; see the notes after them."], "whole_molecule": {"held_by": "10 bonds between its C and the face's Ru, 3 bonds between its Ru and the face's Ru and 1 bond between its O and the face's Ru", "shortest_distances_Å": {"its C to the face's Ru": 2.0, "its Ru to the face's Ru": 2.66, "its O to the face's Ru": 2.19}, "its_most_stretched_bond": "Ru–C, by 61%", "bader_charge_of_the_bound_molecule_e": -1.39, "binding_energy_eV": {"r²SCAN+rVV10": -4.17, "rev-vdW-DF2": -3.54, "optB88-vdW": -3.2, "spread": "0.97 eV (23%)"}, "vibrations": "calculated", "desorption": {"log10_prefactor_per_second_at_250_C": 18.9, "log10_rate_constant_per_second": {"r²SCAN+rVV10": [-32.3, -22.5, -15.8], "rev-vdW-DF2": [-24.7, -16.3, -10.7], "optB88-vdW": [-20.7, -13.1, -8.0], "spread": [11.6, 9.4, 7.8]}}}, "fastest_reaction_by_r²SCAN+rVV10_at_250_C": {"equation": "Ru(tmm)(CO)₃ → C₇H₅O₃Ru* + H*, by C–H scission", "doubts": ["Its top is the highest structure on the lowest way through all that DFT's search calculated, and may be no true saddle.", "Some of these results are doubtful; see the notes after them."], "sort": "scission of one of its C–H bonds", "lengths_at_its_top_Å": {"C–H, parting": 1.57}, "bader_charge_of_the_gas's_atoms_at_its_end_e": -1.74, "reaction_energy_eV": {"r²SCAN+rVV10": -4.55, "rev-vdW-DF2": -3.88, "optB88-vdW": -3.49, "spread": "1.06 eV (23%)"}, "vibrations": "calculated", "log10_prefactor_per_second_at_250_C": 13.1, "notes_on_the_results": {"doubts": ["An approximate top stands in for its transition state, so its rate is rough."]}}, "other_reactions": [{"equation": "Ru(tmm)(CO)₃ → Ru(tmm)(CO)₂* + CO*", "doubts": ["Some of these results are doubtful; see the notes after them."], "r²SCAN+rVV10": {"reaction_energy_eV": -4.26}, "notes_on_the_results": {"doubts": ["At 250 °C its product mostly falls back.", "Its top has no imaginary vibration among the atoms that were moved, so it's very flat, or needs more of the face to move.", "Its reaction energy is that of a lower form of the product, to which no way was calculated."]}}], "notes_on_the_results": {"doubts": ["The bound molecule has a bond far longer than in the gas (Ru–C, by 61%), so it's only loosely called whole. Its binding, and the barriers that count from it, are those of a molecule that has already opened or partly come apart."]}}, "SiOCH": {"cell": "1.45 nm², 109 atoms before the gas, 1×1 k-points and 540 eV", "whole_molecule": {"held_by": "1 hydrogen bond between its O and the face's H", "shortest_distances_Å": {"its O to the face's H": 2.1}, "bader_charge_of_the_bound_molecule_e": 0.0, "binding_energy_eV": {"r²SCAN+rVV10": -0.62, "rev-vdW-DF2": -0.55, "optB88-vdW": -0.78, "HSE06-D3(BJ)": -0.7, "ωB97M-V": -0.64, "spread": "0.23 eV (37%)"}, "vibrations": "calculated", "desorption": {"log10_prefactor_per_second_at_250_C": 17.4, "log10_rate_constant_per_second": {"r²SCAN+rVV10": [11.4, 12.6, "at once"], "rev-vdW-DF2": [12.3, "at once", "at once"], "optB88-vdW": [9.5, 11.0, 12.0], "HSE06-D3(BJ)": [10.5, 11.8, 12.7], "ωB97M-V": [11.2, 12.4, "at once"], "spread": [2.8, null, null]}}}, "fastest_reaction_by_r²SCAN+rVV10_at_250_C": {"equation": "O–H* + Ru(tmm)(CO)₃ → O–Ru(CO)₃(tmm·H)*", "doubts": ["Some of these results are doubtful; see the notes after them."], "sort": "addition of the face's O–H to its tmm ligand and its Ru", "lengths_at_its_top_Å": {"O–H, parting": 0.99, "H–C, forming": 1.87, "Ru–O, forming": 2.7}, "bader_charge_of_the_gas's_atoms_at_its_end_e": 0.73, "reaction_energy_eV": {"r²SCAN+rVV10": -0.94, "rev-vdW-DF2": -0.77, "optB88-vdW": -1.09, "HSE06-D3(BJ)": -0.95, "ωB97M-V": -1.05, "spread": "0.32 eV (34%)"}, "vibrations": "calculated", "log10_prefactor_per_second_at_250_C": 13.0, "notes_on_the_results": {"doubts": ["By r²SCAN+rVV10 at 250 °C its product mostly falls back, so its rate rests on the assumed further step, and would be higher if that is quicker.", "Its saddle is very loose, or another motion's.", "Its reaction energy is that of a lower form of the product, to which no way was calculated."]}}, "other_reactions": [{"equation": "Ru(tmm)(CO)₃ → Ru(tmm)(CO)₂* + CO", "r²SCAN+rVV10": {"reaction_energy_with_the_by_product_in_the_gas_eV": 1.17}}]}}, "inhibitor_on_the_clean_surfaces": {"Ru(0001)": {"whole_molecule": {"held_by": "1 bond between its O and the face's Ru", "shortest_distances_Å": {"its O to the face's Ru": 2.13}, "its_most_stretched_bond": "O–H, by 4%", "bader_charge_of_the_bound_molecule_e": -0.05, "binding_energy_eV": {"r²SCAN+rVV10": -1.27, "rev-vdW-DF2": -1.05, "optB88-vdW": -1.12, "spread": "0.22 eV (17%)"}, "vibrations": "calculated", "desorption": {"log10_prefactor_per_second_at_250_C": 17.4, "log10_rate_constant_per_second": {"r²SCAN+rVV10": [3.0, 5.8, 7.6], "rev-vdW-DF2": [5.6, 7.9, 9.4], "optB88-vdW": [4.8, 7.2, 8.8], "spread": [2.6, 2.1, 1.8]}}}, "fastest_reaction_by_r²SCAN+rVV10_at_250_C": {"equation": "tBuCOOH → O₂CtBu* + H*, by O–H scission", "doubts": ["Some of these results are doubtful; see the notes after them."], "sort": "scission of its O–H bond", "lengths_at_its_top_Å": {"O–H, parting": 1.26}, "bader_charge_of_the_gas's_atoms_at_its_end_e": -0.88, "reaction_energy_eV": {"r²SCAN+rVV10": -2.4, "rev-vdW-DF2": -2.06, "optB88-vdW": -2.11, "spread": "0.34 eV (14%)"}, "vibrations": "calculated", "log10_prefactor_per_second_at_250_C": 12.9, "notes_on_the_results": {"doubts": ["Its reaction energy is that of a lower form of the product, to which no way was calculated."]}}, "other_reactions": [{"equation": "tBuCOOH → C₅H₉O₂* + H*, by C–H scission", "r²SCAN+rVV10": {"reaction_energy_eV": -1.12}}]}, "SiOCH": {"cell": "1.45 nm², 109 atoms before the gas, 1×1 k-points and 540 eV", "whole_molecule": {"held_by": "1 hydrogen bond between its O and the face's H and 1 hydrogen bond between its H and the face's O", "shortest_distances_Å": {"its O to the face's H": 1.71, "its H to the face's O": 2.11}, "bader_charge_of_the_bound_molecule_e": 0.02, "binding_energy_eV": {"r²SCAN+rVV10": -0.9, "rev-vdW-DF2": -0.82, "optB88-vdW": -1.05, "HSE06-D3(BJ)": -0.92, "ωB97M-V": -0.92, "spread": "0.23 eV (26%)"}, "vibrations": "calculated", "desorption": {"log10_prefactor_per_second_at_250_C": 17.6, "log10_rate_constant_per_second": {"r²SCAN+rVV10": [8.1, 10.0, 11.2], "rev-vdW-DF2": [9.1, 10.8, 11.9], "optB88-vdW": [6.4, 8.6, 10.0], "HSE06-D3(BJ)": [7.9, 9.8, 11.0], "ωB97M-V": [8.0, 9.8, 11.1], "spread": [2.7, 2.2, 1.9]}}}, "fastest_reaction_by_r²SCAN+rVV10_at_250_C": {"equation": "OH* + tBuCOOH → O₂CtBu* + H₂O", "sort": "condensation of its O–H with the face's O–H group", "lengths_at_its_top_Å": {"O–H, parting": 1.65, "Si–O, parting": 2.28, "H–O, forming": 0.99, "Si–O, forming": 1.67}, "reaction_energy_with_the_by_product_in_the_gas_eV": {"r²SCAN+rVV10": -0.14, "rev-vdW-DF2": -0.08, "optB88-vdW": -0.24, "HSE06-D3(BJ)": -0.17, "ωB97M-V": -0.21, "spread": "0.16 eV (114%)"}, "desorption_barrier_of_the_by_product_eV": {"r²SCAN+rVV10": 0.46, "rev-vdW-DF2": 0.44, "optB88-vdW": 0.51, "HSE06-D3(BJ)": 0.45, "ωB97M-V": 0.44, "spread": "0.07 eV (15%)"}, "vibrations": "calculated", "log10_prefactor_per_second_at_250_C": 12.1}, "other_reactions": [{"equation": "tBuCOOH → O₂CtBu* + H*, by O–H scission, opening one of the face's Si–O bonds", "r²SCAN+rVV10": {"reaction_energy_eV": -0.76}, "notes_on_the_results": {"doubts": ["At 250 °C its product mostly falls back."]}}, {"equation": "tBuCOOH → C₅H₁₀O₂(CH₃)*, with what it took from the face in brackets", "r²SCAN+rVV10": {"reaction_energy_eV": -0.87}}]}}, "inhibitor_layers": {"Ru(0001)": {"form": "a layer of C₅H₉O₂ from tBuCOOH, held by O–Ru bonds (tBuCOOH → C₅H₉O₂* + ½ H₂)", "molecules_in_the_cell": 6, "molecules_per_nm2": 3.8, "height_Å": 5.9, "bonds_to_the_face": {"O–Ru": {"for_each_molecule": 2.0, "mean_Å": 2.1}}, "share_of_the_face_hidden_from_above": 0.93, "widest_opening_from_above_Å": 3.1, "widest_opening_with_one_missing_Å": 3.4, "energy_of_adding_the_first_eV": {"r²SCAN+rVV10": -1.71, "rev-vdW-DF2": -1.48, "optB88-vdW": -1.61, "spread": "0.23 eV (13%)"}, "loss_by_heat": {"equation": "C₅H₉O₂* → C₅H₉O* + O*", "doubts": ["An acid's layer on a metal may also decompose by C–H scission, which wasn't searched, and so may go far sooner than this.", "Some of these results are doubtful; see the notes after them."], "reaction_energy_eV": {"r²SCAN+rVV10": 0.44, "rev-vdW-DF2": 0.44, "optB88-vdW": 0.48, "spread": "0.04 eV (9%)"}, "vibrations": "calculated and estimated", "log10_rate_of_crossing_its_top_per_molecule_per_second": {"r²SCAN+rVV10": [2.8, 4.8, 6.1], "rev-vdW-DF2": [3.3, 5.2, 6.5], "optB88-vdW": [2.4, 4.4, 5.9], "spread": [0.9, 0.8, 0.6]}, "notes_on_the_results": {"doubts": ["By r²SCAN+rVV10 at 250 °C its product mostly falls back, so its rate of crossing is an upper limit on its decomposing by this path.", "In C₅H₉O₂* → C₅H₉O* + O* nothing was followed to the gas. Its products lie where the path ended, which may be far above their lowest places. So the molecule may decompose nearly as fast as it crosses that top.", "The layer is crowded, in that its weakest molecule gains 0.6 eV less than a lone one in r²SCAN+rVV10. Any one molecule's loss can relieve that, so a fast loss may only thin the layer."]}}, "loss_by_H₂": {"equation": "C₅H₉O₂* + H₂ → tBuCOOH + H*", "doubts": ["Some of these results are doubtful; see the notes after them."], "note": "In r²SCAN+rVV10 its top is crossed far faster than this, and the rate is set by the escape of what leaves.", "reaction_energy_with_the_by_product_adsorbed_eV": {"r²SCAN+rVV10": -0.28, "rev-vdW-DF2": -0.24, "optB88-vdW": -0.14, "spread": "0.14 eV (50%)"}, "reaction_energy_with_the_by_product_in_the_gas_eV": {"r²SCAN+rVV10": 0.9, "rev-vdW-DF2": 0.61, "optB88-vdW": 0.96, "spread": "0.35 eV (39%)"}, "vibrations": "calculated", "log10_rate_per_molecule_per_second": {"r²SCAN+rVV10": [-1.2, 0.9, 2.3], "rev-vdW-DF2": [1.7, 2.2, 2.4], "optB88-vdW": [-1.8, 0.4, 1.5], "spread": [3.5, 1.8, 0.9]}, "notes_on_the_results": {"doubts": ["This is of H₂'s binding. The bound molecule has a bond far longer than in the gas (H–H, by 20%), so it's only loosely called whole.", "The layer is crowded, in that its weakest molecule gains 0.6 eV less than a lone one in r²SCAN+rVV10. Any one molecule's loss can relieve that, so a fast loss may only thin the layer."]}}}, "SiOCH": {"form": "a layer of C₅H₉O₂ from tBuCOOH, held by O–Si bonds, in place of some of the face's OH (tBuCOOH + OH* → C₅H₉O₂* + H₂O)", "doubts": ["Some of these results are doubtful; see the notes after them."], "molecules_in_the_cell": 1, "molecules_per_nm2": 0.7, "height_Å": 3.3, "bonds_to_the_face": {"O–Si": {"for_each_molecule": 1.0, "mean_Å": 1.66}}, "share_of_the_face_hidden_from_above": 0.21, "widest_opening_from_above_Å": 10.5, "face's_protons_left_in_the_cell": {"O–H": 1}, "energy_of_adding_the_first_eV": {"r²SCAN+rVV10": -0.14, "rev-vdW-DF2": -0.08, "optB88-vdW": -0.24, "HSE06-D3(BJ)": -0.17, "ωB97M-V": -0.21, "spread": "0.16 eV (114%)"}, "loss_by_H₂": {"equation": "C₅H₉O₂* + H₂ → tBuCOOH + H*", "reaction_energy_with_the_by_product_in_the_gas_eV": {"r²SCAN+rVV10": 1.22, "rev-vdW-DF2": 1.07, "optB88-vdW": 1.28, "HSE06-D3(BJ)": 1.12, "ωB97M-V": 1.23, "spread": "0.21 eV (17%)"}, "vibrations": "calculated", "log10_rate_per_molecule_per_second": {"r²SCAN+rVV10": [-17.5, -10.9], "rev-vdW-DF2": [-16.9, -13.0, -10.4], "optB88-vdW": [-17.8, -13.8, -11.1], "HSE06-D3(BJ)": [-17.3, -13.4, -10.8], "ωB97M-V": [-19.8, -15.4, -12.4]}}, "notes_on_the_results": {"doubts": ["By r²SCAN+rVV10 this form wouldn't be taken up in 100 s at 100 Pa and then stay for a second, between 100 and 300 °C, so the layer may not form.", "The layer that we call full hides 21% of the face, not counting the face's own groups, and has an opening 10.5 Å wide. Molecules in another form might fill that."]}}}, "precursor_on_a_full_layer": {"Ru(0001)": {"note": "These take the layer as given, though r²SCAN+rVV10 doesn't show it to stay at 150 or 250 or 350 °C.", "cell": "1.57 nm², with 196 atoms in the slab and its layer, 2×2 k-points and a cutoff of 540 eV", "not_searched": ["The products of scission of its Ru–CO bond didn't keep their bonds as DFT relaxed them."], "whole_molecule": {"held_by": "no bond or hydrogen bond, going by distances", "shortest_distances_Å": {"its O to an inhibitor's H": 2.54}, "height_of_its_Ru_above_the_undisturbed_layer's_highest_heavy_atom_Å": 2.3, "bader_charge_of_the_bound_molecule_e": -0.02, "binding_energy_eV": {"r²SCAN+rVV10": -0.62, "rev-vdW-DF2": -0.5, "optB88-vdW": -0.77, "spread": "0.27 eV (44%)"}, "vibrations": "estimated", "desorption": {"log10_prefactor_per_second_at_250_C": 17.6, "log10_rate_constant_per_second": {"r²SCAN+rVV10": [11.5, 12.7, "at once"], "rev-vdW-DF2": [12.9, "at once", "at once"], "optB88-vdW": [9.7, 11.2, 12.2], "spread": [3.2, null, null]}}}}, "SiOCH": {"note": "These take the layer as given, though r²SCAN+rVV10 doesn't show it to stay at 150 or 250 °C.", "cell": "1.45 nm², with 123 atoms in the slab and its layer, 1×1 k-points and a cutoff of 540 eV", "whole_molecule": {"held_by": "no bond or hydrogen bond, going by distances", "shortest_distances_Å": {"its H to the face's Si": 2.95}, "height_of_its_Ru_above_the_undisturbed_layer's_highest_heavy_atom_Å": 0.1, "bader_charge_of_the_bound_molecule_e": -0.01, "binding_energy_eV": {"r²SCAN+rVV10": -0.55, "rev-vdW-DF2": -0.5, "optB88-vdW": -0.76, "HSE06-D3(BJ)": -0.63, "ωB97M-V": -0.59, "spread": "0.26 eV (47%)"}, "vibrations": "estimated", "desorption": {"log10_rate_constant_per_second": {"r²SCAN+rVV10": [12.3, "at once", "at once"], "rev-vdW-DF2": ["at once", "at once", "at once"], "optB88-vdW": [9.8, 11.3, 12.3], "HSE06-D3(BJ)": [11.4, 12.6, "at once"], "ωB97M-V": [11.9, 13.0, "at once"]}}}, "fastest_reaction_by_r²SCAN+rVV10_at_250_C": {"equation": "O–H* + Ru(tmm)(CO)₃ → O–Ru(CO)₃(tmm·H)*", "doubts": ["Some of these results are doubtful; see the notes after them."], "sort": "addition of the face's O–H to its tmm ligand and its Ru", "lengths_at_its_top_Å": {"O–H, parting": 0.98, "H–C, forming": 1.94, "Ru–O, forming": 2.73}, "reaction_energy_eV": {"rev-vdW-DF2": -0.01, "optB88-vdW": -0.39, "HSE06-D3(BJ)": -0.09, "ωB97M-V": -0.24}, "vibrations": "estimated", "log10_prefactor_per_second_at_250_C": 13.1, "notes_on_the_results": {"doubts": ["By r²SCAN+rVV10 at 250 °C its product mostly falls back, so its rate rests on the assumed further step, and would be higher if that is quicker."]}}, "other_reactions": [{"equation": "[C₅H₉O₂]* + Ru(tmm)(CO)₃ → [C₅H₉O₂]Ru(tmm)(CO)₂* + CO, where the inhibitor's group is in square brackets", "doubts": ["Its by-product was started where a simple model of dispersion holds it well, so it may bind more strongly elsewhere on the surface.", "Some of these results are doubtful; see the notes after them."], "r²SCAN+rVV10": {"reaction_energy_with_the_by_product_in_the_gas_eV": 1.4}, "notes_on_the_results": {"doubts": ["Its saddle wasn't followed down to the reactants and the products."]}}]}}, "precursor_on_a_layer_with_one_molecule_missing": {"Ru(0001)": {"note": "These take the layer as given, though r²SCAN+rVV10 doesn't show it to stay at 150 or 250 or 350 °C.", "cell": "1.57 nm², with 180 atoms in the slab and its layer, 2×2 k-points and a cutoff of 540 eV", "whole_molecule": {"held_by": "no bond or hydrogen bond, going by distances", "shortest_distances_Å": {"its H to an inhibitor's H": 2.2}, "height_of_its_Ru_above_the_undisturbed_layer's_highest_heavy_atom_Å": 2.1, "bader_charge_of_the_bound_molecule_e": -0.01, "binding_energy_eV": {"r²SCAN+rVV10": -0.56, "rev-vdW-DF2": -0.43, "optB88-vdW": -0.7, "spread": "0.27 eV (48%)"}, "vibrations": "estimated", "desorption": {"log10_rate_constant_per_second": {"r²SCAN+rVV10": [12.2, "at once", "at once"], "rev-vdW-DF2": ["at once", "at once", "at once"], "optB88-vdW": [10.6, 11.9, 12.8]}}}, "notes_on_the_results": {"doubts": ["The whole precursor binds more strongly once it has entered between the inhibitors, which is listed as a reaction."]}}, "SiOCH": "The cell holds one molecule, so this is the clean surface."}, "comparison": {"about": "These are calculated steps on ideal slabs, and no forecast of whether or where a film grows, even where the methods agree. A rule that we built on such steps called 22 of 50 published cases of selective deposition rightly (44%), where always saying “no selectivity” gets 25. What follows comes from the same states as the rates above. The precursor's uptake is how often an empty site gains it for at least a second. Where the bound molecule stays that long, every collision is assumed to count, less any that a calculated saddle before that state turns back. Otherwise it's the collisions times the chance of its likeliest reaction that leaves its central atom there. It has a range where a product can fall back or carry that atom off, or where the whole molecule, if it ignored its neighbours, would fill most sites but leaves within a second, as the further step that uses that state up takes a second or no time. Where r²SCAN+rVV10 has a by-product leave within that second, its calculated exit is the further step, and gives no range. By our own criterion the inhibitor stays where a lone molecule takes the layer's form within 100 s at 100 Pa, and then can't return to the gas within a second. A form that loses an H to a metal, or an acidic one to a bare metallic nitride's N or a metal's adsorbed O (whose hop to the metal is assumed), stays instead unless it's over 0.2 eV uphill in free energy, with that H adsorbed or gone as H₂ at 0.1 Pa, and always where we lack the H's energy. The layer is then taken to be complete, unless heat removes one of its molecules, or takes one over the top of a scission on a metal (other than a β hydrogen's), within a second, which may only thin it, and the precursor then has no rate. Nor has it where a form that wouldn't last crosses such a top, or loses one of two fragments other than H, sooner than it returns to the gas. Otherwise, where no form stays the surface is taken to be clean, though a few molecules may still break there, and where only another form does, whose layer wasn't calculated, the precursor has no rate. A layer is full by our own cut-off on what a further molecule gains, and a missing molecule's site is as it was before the inhibitor came. Further bonds, cross-links and reactions of a molecule's leftover ligands are left out, and only a few sorts of loss were searched. A form that has given off a by-product is assumed not to return, though on a hydroxylated oxide it might, by taking a neighbouring OH's proton.", "the_inhibitor's_fate": {"Ru(0001)": {"note": "These leave out a possible way of decomposing, which wasn't searched.", "r²SCAN+rVV10": ["thins or decomposes", "thins or decomposes", "thins or decomposes"], "rev-vdW-DF2": ["thins or decomposes", "thins or decomposes", "thins or decomposes"], "optB88-vdW": ["thins or decomposes", "thins or decomposes", "thins or decomposes"]}, "SiOCH": {"note": "These leave out its decomposition, which has no calculated rate.", "r²SCAN+rVV10": ["reacts too slowly to stay", "reacts too slowly to stay", "stays"], "rev-vdW-DF2": ["reacts too slowly to stay", "reacts too slowly to stay", "reacts too slowly to stay"], "optB88-vdW": ["stays", "stays", "stays"], "HSE06-D3(BJ)": ["reacts too slowly to stay", "reacts too slowly to stay", "reacts too slowly to stay"], "ωB97M-V": ["reacts too slowly to stay", "reacts too slowly to stay", "stays"]}}, "log10_of_the_precursor's_uptake_on_Ru(0001)_over_that_on_SiOCH": {"without the inhibitor": {"r²SCAN+rVV10": [11.0, 10.3, "8.9 to 11.4"], "rev-vdW-DF2": [11.2, "9.9 to 11.8", "9.0 to 12.7"], "optB88-vdW": [8.2, "7.5 to 8.8", "7.0 to 10.2"], "spread": [3.0, 3.0, 2.5]}}, "at_250_C": {"the inhibitor": "By r²SCAN+rVV10, on Ru(0001) the inhibitor thins or decomposes, and on SiOCH it reacts too slowly to stay. On Ru(0001) heat breaks up a better-held molecule of the layer in very roughly 10^-5 s (C₅H₉O₂* → C₅H₉O* + O*, +0.4 eV), though its fragments may rejoin. What that leaves can differ from the calculated gap. On Ru(0001) H₂ removes a better-held molecule of the layer in about 10^-1 s (C₅H₉O₂* + H₂ → tBuCOOH + H*, +0.9 eV), which may only thin it, as it's crowded. What that leaves can differ from the calculated gap. On SiOCH the inhibitor would react in about 10^2.2 s, so a longer dose or a slightly lower barrier would leave some of it. By optB88-vdW, on SiOCH it stays.", "without the inhibitor": "By r²SCAN+rVV10, on Ru(0001) the precursor binds by 4.2 eV and stays, and is assumed to be taken up at every collision, which is an upper limit, as any barrier on its way in is left out. On Ru(0001) its bound state already has a bond far longer than in the gas, and so is partly reacted. On SiOCH the precursor is taken up by reacting (O–H* + Ru(tmm)(CO)₃ → O–Ru(CO)₃(tmm·H)*), at about 10^-6 s⁻¹. On SiOCH that reaction may have an easier way than the one that is given, so the rate may be too low. Its calculated uptake is at least tenfold faster on Ru(0001) by all 3 methods."}}}